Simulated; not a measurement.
{"formula": "Sn4TeS3", "space_group": "Pmn2_1", "property": "band gap under pressure", "method": {"name": "r²SCAN+rVV10, from cells of slightly less and more volume with the shape and atoms relaxed, at 0 K", "program": "dft", "known_error": "In our tests of r²SCAN on nine mostly stiff crystals without moments, the gap's dE/d ln V was on average 1.0 eV from the measured one and its dE/dP 7 meV per GPa, though a soft crystal's error per GPa can be many times that."}, "notes": ["The slopes leave out spin–orbit coupling, which can change them.", "The remaining notes are on the crystal's structure and ground state.", "Without spin–orbit coupling, a narrow gap in r²SCAN+rVV10 of a compound of Sb, Te, Hg or Tl can be too wide as well as too narrow.", "With spin–orbit coupling a gap in r²SCAN+rVV10 is usually too narrow, so it needn't be nearer the real one than the gap without."], "caution": "Some of these results are doubtful; see the notes after them.", "values": {"gap_slope_with_pressure_meV_per_GPa": null, "gap_slope_with_log_volume_eV": null, "least_direct_gap_slope_with_log_volume_eV": null, "hydrostatic_bulk_modulus_GPa": 28.4}, "structure": {"cell": {"a": 11.802, "b": 6.223, "c": 6.097}, "sites": [["Sn", "2a", 0, 0.2519, 0], ["Sn", "2a", 0, 0.6957, 0.4623], ["Sn", "4b", 0.236, 0.7351, 0.9475], ["Te", "2a", 0, 0.2023, 0.5082], ["S", "2a", 0, 0.6689, 0.0235], ["S", "4b", 0.2525, 0.3225, 0.013]], "relaxed_in": "r²SCAN+rVV10", "starting_structure": "a calculated one from the Alexandria database"}, "ground_state": {"method": "r²SCAN+rVV10", "program": "dft", "energy_above_hull_meV_per_atom": 88, "band_gap_eV": 0.55, "band_gap_with_spin_orbit_eV": 0.42, "magnetic_order": "none"}, "notes_on_the_results": {"notes": ["With 2% less and more volume (steps of 0.02 in ln V), and the shape and atoms relaxed, the pressure changes by +0.62 and −0.52 GPa, which is a bulk modulus of 28.4 GPa. Each 1% of volume changes a by 0.24%, b by 0.44% and c by 0.32%.", "The r²SCAN+rVV10 gap changes by −85 meV when squeezed and by +105 meV when stretched. Those make no single slope. The squeezed side alone gives a dE/d ln V of 4.25 eV and the stretched side 5.26, and neither counts as a result.", "The least direct gap changes by −89 meV when squeezed and by +106 meV when stretched. Those make no single slope. The squeezed side alone gives a dE/d ln V of 4.43 eV and the stretched side 5.29, and neither counts as a result.", "A small strain leads to a lower energy, so the structure may be unstable, and these results are for it with its symmetry kept.", "The remaining notes are on the crystal's structure and ground state.", "The crystal's relaxation moved far from the starting structure."]}, "run_times": {"this_property": ["r²SCAN+rVV10 relaxation in a fixed cell, 8 runs (16 atoms, 90 k-points): from 24 s (3 steps) to 61 s (5 steps) on 16 vCPUs (Intel Xeon), summing to 5.6 min.", "r²SCAN+rVV10 single point with band energies, 3 runs (16 atoms, bands at 32 k-points): from 10 s (75 k-points) to 17 s (48 k-points) on 16 vCPUs, summing to 44 s.", "Together these used 1.7 vCPU-hours."]}}